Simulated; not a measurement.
{"material": "K on AlGaAs₂(110)", "family": "semiconductors under one contact", "design": {"semiconductor": "AlGaAs2", "face": "(110)", "contact": "K"}, "name": "K on AlGaAs₂(110)", "semiconductor": "AlGaAs2", "semiconductor_face": "(110)", "contact": "K", "contact_structure": "bcc", "contact_space_group": "Im-3m", "spin": "none, so any magnetic order is left out", "terminating_element": null, "segregated_element": null, "method": "Periodic cells of alternating semiconductor and contact, each with two interfaces and its own orientation of the contact, which takes the strain. The learned potential PET-MAD chose each cell's endings and arrangement. Our DFT code then relaxed all but the semiconductor's middle in r²SCAN (PAW, 480 eV). A barrier joins r²SCAN's Fermi level to the bulk's HSE06 band edges through the electrostatic potential in that middle, with spin–orbit coupling in the valence edge. It and the interface energy are means of the cell's two interfaces. The interface energy is against the bulk semiconductor and the strained contact, whose strain energy is the learned potential's, at the chemical potentials given, which are in the middle of any range that is left free, and against the pure element for any added atoms. That with no reservoir has each cell at the potentials that favour it least, of those that the two crystals allow with the difference between the two mixed elements held as given. A relaxation has settled once its forces are under 0.12 eV/Å and the next step promises under 0.03 eV, or once they are under 0.35 eV/Å and two steps have gained under 0.03 eV.", "check_against_measurements": {"summary": "The calculated electron barriers were compared with 84 published values, for cleanly laid metals and a few silicides on 16 semiconductors, and their difference between two semiconductors under one contact was 0.42 eV off (root mean square), or 0.38 eV without two partly finished cases. Diamond, SiC, GaN and ZnO were then set aside, as their barriers had been 0.6 to 1.2 eV off in separate checks of changing the contact, and on the other eleven it was 0.30 eV off, against 0.58 eV for predicting none, with barriers that were 0.16 eV too low on average, and nearly 0.4 eV on ZnS, ZnTe and CdTe. The difference between two contacts on one III–V crystal was worse than predicting none, and so was that between two nitrides or other such compounds on Si or Ge. On Ge, counting a later comparison, six of the seven contacts that were calculated under 0.35 eV measure 0.49 to 0.60. The ordered alloys, InAs, GaSb, AlSb, AlP, BP, BAs, BeTe, CdSe, the polar faces of CdS, compound contacts on any of these but Si and Ge, hole barriers, interface energies and the effect of changing the face are unchecked.", "properties": {"electron barrier": {"bar": "missed, with an error in a change of 0.42 eV, against a bar of 0.40 and 1.50 for predicting no change, once two partly finished cases are counted", "least_change_taken_as_resolved": "0.45 eV"}}, "failed": {"a barrier's change between two contacts on one III–V crystal": "an error in a change of 0.22 eV, against a bar of 0.40 and 0.17 for predicting no change", "a barrier's change between two nitrides or other such compounds on Si or Ge": "an error in a change of 0.36 eV, against a bar of 0.40 and 0.26 for predicting no change"}}, "notes": ["arsenic's chemical potential is against its layers as r²SCAN relaxed them, which lie much further apart than in grey arsenic", "every interface is clean and at 0 K; the search lets the outer 3 to 4 Å of each crystal mix, which for a reactive metal can take up most or all of the contact, as that may be only 11 Å thick", "the search is short and can miss the lowest arrangement, and the barriers have no image lowering or band bending", "the k-mesh is shifted to leave out the zone's centre, so states at a band's very edge aren't sampled; a negative barrier means that the Fermi level lies in the band, and its size is rough", "VASP supplied the band edges' small steps from the k-mesh to the true extrema, and the spin–orbit shift", "the two mixed elements' chemical potentials differ as the energies of formation of AlAs and GaAs do, or as nearly as the contact allows", "AlGaAs₂ is an ordered crystal, which stands for the alloy with equal parts", "a parent compound's calculated gap is 0.2 to 0.4 eV too narrow, so this crystal's is probably narrower than the real alloy's"], "caution": "Some of these results are doubtful; see the notes after them.", "electron_barrier_eV": 0.78, "hole_barrier_eV": 0.96, "hse06_band_gap_eV": 1.74, "interface_energy_J_per_m2": -0.06, "interface_energy_with_no_reservoir_J_per_m2": 0.14, "values_are": "means over the cells", "cells_without_a_result": 0, "barrier_standard_error_eV": 0.33, "barrier_standard_error_is": "from these cells' scatter", "chemical_potentials_against_the_elements_eV": {"Al": -0.79, "Ga": -0.45, "As": -0.45, "K": 0.0}, "cells": [{"contact_face": "(100)", "contact_strains_percent": [6.3, 0.0], "area_angstrom2": 91.0, "formula": "Al26As56Ga27K18", "electron_barrier_eV": 0.53, "hole_barrier_eV": 1.21, "interface_energy_J_per_m2": -0.13, "rough_electron_barriers_at_the_semiconductors_upper_and_lower_faces_from_the_field_in_its_middle_eV": [0.6, 0.47], "k_mesh": [4, 2, 1], "largest_force_eV_per_angstrom": 0.068, "relaxation_settled": true, "thickest_mixed_layer_angstrom": 4.5, "contact_atoms": 18, "contact_atoms_over_3.6_angstrom_from_the_semiconductors": 3, "structure_from_the_learned_potential": {"lattice_angstrom": [[-8.029, 0.0, 0.0], [-4.015, -11.333, 0.0], [0.845, -5.837, 37.53]], "species": ["K", "K", "As", "K", "K", "As", "Al", "As", "K", "Al", "K", "As", "As", "As", "Ga", "Ga", "Ga", "As", "Ga", "Al", "Al", "As", "Al", "Al", "As", "As", "As", "Ga", "As", "Ga", "As", "Ga", "As", "Ga", "As", "Al", "Al", "Al", "Al", "As", "As", "As", "As", "Ga", "As", "Ga", "As", "Ga", "As", "Ga", "As", "Al", "Al", "Al", "Al", "As", "As", "As", "As", "Ga", "As", "Ga", "As", "Ga", "As", "Ga", "As", "Al", "Al", "Al", "Al", "As", "As", "As", "As", "Ga", "As", "Ga", "As", "Ga", "As", "Ga", "As", "As", "As", "As", "As", "Al", "Al", "Al", "Al", "Ga", "Ga", "As", "As", "Ga", "Ga", "As", "As", "As", "As", "Al", "Al", "As", "As", "Al", "Al", "Ga", "Ga", "K", "As", "As", "Ga", "As", "K", "K", "K", "K", "As", "K", "As", "K", "K", "K", "K", "K", "K"], "cartesian_positions_angstrom": [[-7.207, -5.859, -14.691], [-2.437, -4.308, -13.672], [-7.673, -2.728, -13.678], [-5.991, -10.731, -13.505], [-6.139, 0.076, -13.159], [-4.956, -5.765, -12.605], [-5.669, -3.392, -12.28], [-3.682, -1.678, -12.208], [-3.895, -8.294, -11.534], [-1.08, -2.147, -11.647], [-7.925, -7.727, -11.367], [-10.027, -10.154, -10.19], [-6.08, -9.969, -10.176], [-1.912, -4.122, -10.182], [-4.148, -5.398, -10.196], [-3.971, -0.202, -10.132], [-8.189, -0.25, -10.146], [-6.064, -3.928, -9.876], [-8.008, -5.201, -9.342], [-10.096, -8.662, -8.167], [-5.961, -8.608, -8.127], [-4.001, -7.054, -8.218], [-1.996, -2.838, -8.008], [-6.03, -2.648, -7.852], [-3.967, -1.422, -8.002], [-8.027, -7.198, -8.019], [-8.075, -1.382, -7.967], [-8.029, -5.667, -6.022], [-10.037, -9.911, -6.022], [-4.015, -5.667, -6.022], [-6.022, -9.911, -6.022], [-4.015, 0.0, -6.022], [-6.022, -4.245, -6.022], [0.0, 0.0, -6.022], [-2.007, -4.245, -6.022], [-10.037, -8.5, -4.015], [-6.022, -8.5, -4.015], [-6.022, -2.833, -4.015], [-2.007, -2.833, -4.015], [-8.029, -7.089, -4.015], [-4.015, -7.089, -4.015], [-4.015, -1.422, -4.015], [-8.029, -1.422, -4.015], [-8.029, -5.667, -2.007], [-10.037, -9.911, -2.007], [-4.015, -5.667, -2.007], [-6.022, -9.911, -2.007], [-4.015, 0.0, -2.007], [-6.022, -4.245, -2.007], [0.0, 0.0, -2.007], [-2.007, -4.245, -2.007], [-10.037, -8.5, 0.0], [-6.022, -8.5, 0.0], [-6.022, -2.833, 0.0], [-2.007, -2.833, 0.0], [-8.029, -7.089, 0.0], [-4.015, -7.089, 0.0], [-4.015, -1.422, 0.0], [-8.029, -1.422, 0.0], [-8.029, -5.667, 2.007], [-10.037, -9.911, 2.007], [-4.015, -5.667, 2.007], [-6.022, -9.911, 2.007], [-4.015, 0.0, 2.007], [-6.022, -4.245, 2.007], [0.0, 0.0, 2.007], [-2.007, -4.245, 2.007], [-10.037, -8.5, 4.015], [-6.022, -8.5, 4.015], [-6.022, -2.833, 4.015], [-2.007, -2.833, 4.015], [-8.029, -7.089, 4.015], [-4.015, -7.089, 4.015], [-4.015, -1.422, 4.015], [-8.029, -1.422, 4.015], [-8.029, -5.667, 6.022], [-10.037, -9.911, 6.022], [-4.015, -5.667, 6.022], [-6.022, -9.911, 6.022], [-4.015, 0.0, 6.022], [-6.022, -4.245, 6.022], [0.0, 0.0, 6.022], [-2.007, -4.245, 6.022], [-4.021, -7.147, 7.976], [-8.04, -7.173, 7.977], [-8.025, -1.369, 8.046], [-4.019, -1.4, 8.057], [-1.986, -2.786, 8.004], [-6.043, -2.796, 8.01], [-6.03, -8.562, 8.066], [-10.046, -8.574, 8.094], [-4.006, -5.546, 9.782], [-8.026, -5.717, 9.897], [-1.956, -4.252, 9.974], [-6.072, -4.253, 9.996], [-8.03, -0.025, 10.116], [-4.037, -0.075, 10.14], [-6.029, -9.922, 10.148], [-10.043, -9.898, 10.224], [-3.972, -6.854, 11.808], [-7.996, -7.143, 12.005], [-1.97, -2.847, 11.984], [-6.144, -2.816, 11.998], [-4.052, -1.599, 12.1], [-8.095, -1.348, 12.156], [-5.815, -8.389, 12.095], [-10.17, -8.391, 12.25], [-3.997, -5.062, 13.362], [-8.001, -5.2, 13.39], [-7.845, -10.312, 13.536], [-1.939, -4.159, 14.296], [-6.034, -4.151, 14.336], [-4.896, -9.31, 14.321], [-10.558, -9.211, 14.566], [-7.878, -1.269, 15.234], [-3.834, -1.802, 15.488], [-7.886, -7.656, 15.636], [-3.779, -6.571, 16.301], [-5.985, -10.151, 16.38], [-11.061, -9.939, 17.783], [-5.89, -8.281, 18.211], [-4.409, -8.211, 21.427], [-6.981, -4.765, 17.818], [-3.066, 0.12, 19.07], [-6.804, -2.026, 21.436], [-8.002, -7.581, 20.727], [-3.014, -4.14, 20.056]]}, "structure_relaxed_in_r2scan": {"lattice_angstrom": [[-8.029, 0.0, 0.0], [-4.015, -11.333, 0.0], [0.93, -5.87, 37.664]], "species": ["K", "K", "As", "K", "K", "As", "Al", "As", "K", "Al", "K", "As", "As", "As", "Ga", "Ga", "Ga", "As", "Ga", "Al", "Al", "As", "Al", "Al", "As", "As", "As", "Ga", "As", "Ga", "As", "Ga", "As", "Ga", "As", "Al", "Al", "Al", "Al", "As", "As", "As", "As", "Ga", "As", "Ga", "As", "Ga", "As", "Ga", "As", "Al", "Al", "Al", "Al", "As", "As", "As", "As", "Ga", "As", "Ga", "As", "Ga", "As", "Ga", "As", "Al", "Al", "Al", "Al", "As", "As", "As", "As", "Ga", "As", "Ga", "As", "Ga", "As", "Ga", "As", "As", "As", "As", "As", "Al", "Al", "Al", "Al", "Ga", "Ga", "As", "As", "Ga", "Ga", "As", "As", "As", "As", "Al", "Al", "As", "As", "Al", "Al", "Ga", "Ga", "K", "As", "As", "Ga", "As", "K", "K", "K", "K", "As", "K", "As", "K", "K", "K", "K", "K", "K"], "cartesian_positions_angstrom": [[-7.184, -5.83, -14.733], [-2.466, -4.302, -13.818], [-7.678, -2.678, -13.596], [-6.007, -10.752, -13.591], [-6.065, 0.138, -13.24], [-4.964, -5.732, -12.57], [-5.686, -3.376, -12.253], [-3.68, -1.683, -12.153], [-3.866, -8.322, -11.715], [-1.117, -2.158, -11.622], [-7.942, -7.722, -11.463], [-10.05, -10.152, -10.168], [-6.076, -9.947, -10.171], [-1.914, -4.123, -10.149], [-4.141, -5.426, -10.197], [-3.975, -0.174, -10.15], [-8.204, -0.235, -10.137], [-6.046, -3.944, -9.859], [-7.991, -5.22, -9.35], [-10.104, -8.665, -8.173], [-5.962, -8.598, -8.132], [-3.996, -7.059, -8.196], [-1.996, -2.837, -8.004], [-6.025, -2.642, -7.858], [-3.96, -1.404, -8.006], [-8.034, -7.213, -8.011], [-8.078, -1.38, -7.957], [-8.029, -5.667, -6.022], [-10.037, -9.911, -6.022], [-4.015, -5.667, -6.022], [-6.022, -9.911, -6.022], [-4.015, 0.0, -6.022], [-6.022, -4.245, -6.022], [0.0, 0.0, -6.022], [-2.007, -4.245, -6.022], [-10.037, -8.5, -4.015], [-6.022, -8.5, -4.015], [-6.022, -2.833, -4.015], [-2.007, -2.833, -4.015], [-8.029, -7.089, -4.015], [-4.015, -7.089, -4.015], [-4.015, -1.422, -4.015], [-8.029, -1.422, -4.015], [-8.029, -5.667, -2.007], [-10.037, -9.911, -2.007], [-4.015, -5.667, -2.007], [-6.022, -9.911, -2.007], [-4.015, 0.0, -2.007], [-6.022, -4.245, -2.007], [0.0, 0.0, -2.007], [-2.007, -4.245, -2.007], [-10.037, -8.5, 0.0], [-6.022, -8.5, 0.0], [-6.022, -2.833, 0.0], [-2.007, -2.833, 0.0], [-8.029, -7.089, 0.0], [-4.015, -7.089, 0.0], [-4.015, -1.422, 0.0], [-8.029, -1.422, 0.0], [-8.029, -5.667, 2.007], [-10.037, -9.911, 2.007], [-4.015, -5.667, 2.007], [-6.022, -9.911, 2.007], [-4.015, 0.0, 2.007], [-6.022, -4.245, 2.007], [0.0, 0.0, 2.007], [-2.007, -4.245, 2.007], [-10.037, -8.5, 4.015], [-6.022, -8.5, 4.015], [-6.022, -2.833, 4.015], [-2.007, -2.833, 4.015], [-8.029, -7.089, 4.015], [-4.015, -7.089, 4.015], [-4.015, -1.422, 4.015], [-8.029, -1.422, 4.015], [-8.029, -5.667, 6.022], [-10.037, -9.911, 6.022], [-4.015, -5.667, 6.022], [-6.022, -9.911, 6.022], [-4.015, 0.0, 6.022], [-6.022, -4.245, 6.022], [0.0, 0.0, 6.022], [-2.007, -4.245, 6.022], [-4.02, -7.145, 7.962], [-8.039, -7.164, 7.972], [-8.024, -1.361, 8.042], [-4.018, -1.396, 8.048], [-1.982, -2.786, 8.013], [-6.044, -2.796, 8.02], [-6.03, -8.559, 8.072], [-10.044, -8.57, 8.097], [-4.009, -5.539, 9.776], [-8.026, -5.718, 9.91], [-1.956, -4.248, 9.974], [-6.072, -4.248, 9.997], [-8.029, -0.027, 10.133], [-4.042, -0.079, 10.147], [-6.032, -9.928, 10.135], [-10.046, -9.897, 10.207], [-3.976, -6.869, 11.779], [-8.0, -7.158, 11.982], [-1.968, -2.838, 11.994], [-6.137, -2.819, 12.02], [-4.049, -1.587, 12.097], [-8.086, -1.347, 12.164], [-5.82, -8.394, 12.091], [-10.176, -8.388, 12.248], [-3.991, -5.075, 13.336], [-7.996, -5.188, 13.338], [-7.878, -10.327, 13.591], [-1.938, -4.149, 14.249], [-6.029, -4.149, 14.292], [-4.913, -9.308, 14.328], [-10.578, -9.17, 14.543], [-7.862, -1.27, 15.291], [-3.829, -1.844, 15.588], [-7.923, -7.605, 15.667], [-3.727, -6.507, 16.372], [-6.033, -10.154, 16.344], [-11.097, -9.952, 17.818], [-5.918, -8.229, 18.124], [-4.422, -8.228, 21.333], [-6.946, -4.714, 17.848], [-3.069, 0.125, 19.065], [-6.746, -1.994, 21.454], [-7.995, -7.598, 20.734], [-2.994, -4.085, 20.144]]}}, {"contact_face": "(110)", "contact_strains_percent": [6.3, 6.1], "area_angstrom2": 45.5, "formula": "Al14As31Ga12K10", "electron_barrier_eV": 1.44, "hole_barrier_eV": 0.3, "interface_energy_J_per_m2": -0.07, "k_mesh": [6, 4, 1], "largest_force_eV_per_angstrom": 0.048, "relaxation_settled": true, "thickest_mixed_layer_angstrom": 2.8, "contact_atoms": 10, "contact_atoms_over_3.6_angstrom_from_the_semiconductors": 1, "structure_from_the_learned_potential": {"lattice_angstrom": [[0.0, 5.667, 0.0], [-8.029, 0.0, 0.0], [2.706, 1.332, 40.615]], "species": ["As", "K", "As", "As", "K", "As", "Al", "As", "Al", "As", "As", "Ga", "Ga", "Al", "Al", "As", "As", "Ga", "As", "Ga", "As", "Al", "Al", "As", "As", "Ga", "As", "Ga", "As", "Al", "Al", "As", "As", "Ga", "As", "Ga", "As", "Al", "Al", "As", "As", "Ga", "As", "Ga", "As", "As", "As", "Al", "Al", "Ga", "Ga", "As", "As", "As", "As", "Al", "Al", "K", "K", "As", "As", "K", "K", "K", "K", "K", "K"], "cartesian_positions_angstrom": [[-6.212, 1.762, -16.23], [-4.401, 4.69, -15.252], [-2.69, 2.011, -14.391], [-5.047, 1.808, -14.095], [-7.948, 1.19, -13.4], [0.003, 4.117, -12.149], [-2.215, 2.974, -12.043], [-4.0, 4.584, -12.032], [-5.822, 3.066, -11.881], [-1.997, 1.428, -10.089], [-6.024, 1.412, -10.049], [-0.008, 5.592, -10.125], [-4.002, 5.701, -9.931], [-1.985, 2.819, -8.058], [-6.045, 2.829, -8.042], [-0.003, 4.263, -8.039], [-4.012, 4.216, -7.99], [-4.015, 0.0, -6.022], [-6.022, 1.422, -6.022], [0.0, 0.0, -6.022], [-2.007, 1.422, -6.022], [-6.022, 2.833, -4.015], [-2.007, 2.833, -4.015], [-4.015, 4.245, -4.015], [0.0, 4.245, -4.015], [-4.015, 0.0, -2.007], [-6.022, 1.422, -2.007], [0.0, 0.0, -2.007], [-2.007, 1.422, -2.007], [-6.022, 2.833, 0.0], [-2.007, 2.833, 0.0], [-4.015, 4.245, 0.0], [0.0, 4.245, 0.0], [-4.015, 0.0, 2.007], [-6.022, 1.422, 2.007], [0.0, 0.0, 2.007], [-2.007, 1.422, 2.007], [-6.022, 2.833, 4.015], [-2.007, 2.833, 4.015], [-4.015, 4.245, 4.015], [0.0, 4.245, 4.015], [-4.015, 0.0, 6.022], [-6.022, 1.422, 6.022], [0.0, 0.0, 6.022], [-2.007, 1.422, 6.022], [-4.015, 4.19, 7.939], [-8.032, 4.265, 8.036], [-6.057, 2.816, 8.073], [-1.975, 2.813, 8.075], [-4.018, 5.697, 9.824], [-8.033, 5.592, 10.125], [-2.009, 1.401, 10.116], [-6.028, 1.401, 10.111], [-4.024, 4.48, 11.832], [-0.004, 4.07, 12.091], [-2.188, 2.975, 12.076], [-5.851, 2.965, 12.08], [-6.109, 5.744, 13.71], [-1.94, 5.754, 13.693], [-5.231, 2.786, 14.704], [-2.8, 2.793, 14.7], [-0.003, 3.068, 16.05], [-4.011, 5.659, 16.556], [0.096, 5.901, 19.658], [-4.171, 2.988, 21.257], [-0.449, 3.142, 23.067], [-5.553, 5.672, 25.047]]}, "structure_relaxed_in_r2scan": {"lattice_angstrom": [[0.0, 5.667, 0.0], [-8.029, 0.0, 0.0], [2.689, 1.363, 40.588]], "species": ["As", "K", "As", "As", "K", "As", "Al", "As", "Al", "As", "As", "Ga", "Ga", "Al", "Al", "As", "As", "Ga", "As", "Ga", "As", "Al", "Al", "As", "As", "Ga", "As", "Ga", "As", "Al", "Al", "As", "As", "Ga", "As", "Ga", "As", "Al", "Al", "As", "As", "Ga", "As", "Ga", "As", "As", "As", "Al", "Al", "Ga", "Ga", "As", "As", "As", "As", "Al", "Al", "K", "K", "As", "As", "K", "K", "K", "K", "K", "K"], "cartesian_positions_angstrom": [[-6.16, 1.77, -16.22], [-4.382, 4.691, -15.282], [-2.668, 2.027, -14.401], [-5.025, 1.802, -14.085], [-7.938, 1.19, -13.384], [-0.007, 4.127, -12.139], [-2.222, 2.988, -12.046], [-4.021, 4.598, -12.079], [-5.843, 3.087, -11.813], [-2.009, 1.433, -10.102], [-6.033, 1.399, -10.04], [-0.024, 5.595, -10.105], [-4.005, 5.69, -9.944], [-1.99, 2.818, -8.053], [-6.046, 2.833, -8.031], [-0.007, 4.265, -8.038], [-4.013, 4.218, -8.003], [-4.015, 0.0, -6.022], [-6.022, 1.422, -6.022], [0.0, 0.0, -6.022], [-2.007, 1.422, -6.022], [-6.022, 2.833, -4.015], [-2.007, 2.833, -4.015], [-4.015, 4.245, -4.015], [0.0, 4.245, -4.015], [-4.015, 0.0, -2.007], [-6.022, 1.422, -2.007], [0.0, 0.0, -2.007], [-2.007, 1.422, -2.007], [-6.022, 2.833, 0.0], [-2.007, 2.833, 0.0], [-4.015, 4.245, 0.0], [0.0, 4.245, 0.0], [-4.015, 0.0, 2.007], [-6.022, 1.422, 2.007], [0.0, 0.0, 2.007], [-2.007, 1.422, 2.007], [-6.022, 2.833, 4.015], [-2.007, 2.833, 4.015], [-4.015, 4.245, 4.015], [0.0, 4.245, 4.015], [-4.015, 0.0, 6.022], [-6.022, 1.422, 6.022], [0.0, 0.0, 6.022], [-2.007, 1.422, 6.022], [-4.016, 4.187, 7.952], [-8.031, 4.266, 8.044], [-6.057, 2.814, 8.067], [-1.976, 2.814, 8.066], [-4.018, 5.692, 9.832], [-8.032, 5.588, 10.123], [-2.009, 1.396, 10.118], [-6.027, 1.396, 10.12], [-4.021, 4.497, 11.871], [-0.004, 4.058, 12.095], [-2.192, 2.979, 12.043], [-5.846, 2.974, 12.052], [-6.138, 5.778, 13.686], [-1.903, 5.79, 13.673], [-5.234, 2.82, 14.731], [-2.808, 2.834, 14.729], [-0.006, 3.13, 15.982], [-4.01, 5.627, 16.468], [0.09, 5.94, 19.591], [-4.165, 2.955, 21.299], [-0.43, 3.161, 23.074], [-5.557, 5.681, 25.073]]}}, {"contact_face": "(100)", "contact_strains_percent": [6.1, 0.2], "area_angstrom2": 91.0, "formula": "Al24As51Ga25K19", "electron_barrier_eV": 0.37, "hole_barrier_eV": 1.37, "interface_energy_J_per_m2": 0.02, "k_mesh": [6, 2, 1], "largest_force_eV_per_angstrom": 0.105, "relaxation_settled": true, "thickest_mixed_layer_angstrom": 2.7, "contact_atoms": 19, "contact_atoms_over_3.6_angstrom_from_the_semiconductors": 6, "structure_from_the_learned_potential": {"lattice_angstrom": [[0.0, 5.667, 0.0], [-16.059, 0.0, 0.0], [-1.298, -2.906, 39.094]], "species": ["K", "K", "K", "K", "K", "K", "As", "As", "As", "Al", "Al", "K", "As", "As", "As", "Ga", "As", "Ga", "Ga", "Ga", "Al", "Al", "Al", "Al", "As", "As", "As", "As", "Ga", "As", "Ga", "As", "Ga", "As", "Ga", "As", "Al", "Al", "Al", "Al", "As", "As", "As", "As", "Ga", "As", "Ga", "As", "Ga", "As", "Ga", "As", "Al", "Al", "Al", "Al", "As", "As", "As", "As", "Ga", "As", "Ga", "As", "Ga", "As", "Ga", "As", "Al", "Al", "Al", "Al", "As", "As", "As", "As", "Ga", "As", "Ga", "As", "Ga", "As", "Ga", "As", "As", "As", "As", "As", "Al", "Al", "Al", "Al", "Ga", "Ga", "Ga", "Ga", "As", "As", "As", "As", "K", "Al", "As", "As", "Al", "As", "Ga", "K", "K", "K", "As", "K", "K", "K", "K", "K", "K", "K", "K"], "cartesian_positions_angstrom": [[-3.394, 4.403, -16.131], [-8.585, 4.306, -15.86], [-14.099, 4.508, -14.989], [-10.717, 1.128, -13.523], [-1.034, 1.506, -13.335], [-6.602, 1.64, -13.304], [-8.068, 4.538, -12.432], [-0.078, 4.351, -12.313], [-12.11, 4.314, -12.223], [-14.181, 3.273, -11.529], [-9.955, 3.504, -11.444], [-3.657, 3.847, -11.536], [-2.043, 1.437, -10.175], [-5.944, 1.553, -10.182], [-9.971, 1.484, -10.066], [-7.904, 5.694, -10.163], [-14.123, 1.4, -10.022], [-0.093, 5.579, -10.114], [-12.049, 5.743, -10.08], [-4.03, 0.425, -9.342], [-1.929, 2.766, -8.072], [-6.101, 2.805, -8.052], [-14.041, 2.838, -8.005], [-10.036, 2.86, -8.002], [-8.041, 4.295, -8.099], [-12.041, 4.279, -8.074], [-16.042, 4.243, -8.053], [-4.013, 4.135, -7.977], [-12.044, 0.0, -6.022], [-14.051, 1.422, -6.022], [-8.029, 0.0, -6.022], [-10.037, 1.422, -6.022], [-4.015, 0.0, -6.022], [-6.022, 1.422, -6.022], [0.0, 0.0, -6.022], [-2.007, 1.422, -6.022], [-14.051, 2.833, -4.015], [-10.037, 2.833, -4.015], [-6.022, 2.833, -4.015], [-2.007, 2.833, -4.015], [-12.044, 4.245, -4.015], [-8.029, 4.245, -4.015], [-4.015, 4.245, -4.015], [0.0, 4.245, -4.015], [-12.044, 0.0, -2.007], [-14.051, 1.422, -2.007], [-8.029, 0.0, -2.007], [-10.037, 1.422, -2.007], [-4.015, 0.0, -2.007], [-6.022, 1.422, -2.007], [0.0, 0.0, -2.007], [-2.007, 1.422, -2.007], [-14.051, 2.833, 0.0], [-10.037, 2.833, 0.0], [-6.022, 2.833, 0.0], [-2.007, 2.833, 0.0], [-12.044, 4.245, 0.0], [-8.029, 4.245, 0.0], [-4.015, 4.245, 0.0], [0.0, 4.245, 0.0], [-12.044, 0.0, 2.007], [-14.051, 1.422, 2.007], [-8.029, 0.0, 2.007], [-10.037, 1.422, 2.007], [-4.015, 0.0, 2.007], [-6.022, 1.422, 2.007], [0.0, 0.0, 2.007], [-2.007, 1.422, 2.007], [-14.051, 2.833, 4.015], [-10.037, 2.833, 4.015], [-6.022, 2.833, 4.015], [-2.007, 2.833, 4.015], [-12.044, 4.245, 4.015], [-8.029, 4.245, 4.015], [-4.015, 4.245, 4.015], [0.0, 4.245, 4.015], [-12.044, 0.0, 6.022], [-14.051, 1.422, 6.022], [-8.029, 0.0, 6.022], [-10.037, 1.422, 6.022], [-4.015, 0.0, 6.022], [-6.022, 1.422, 6.022], [0.0, 0.0, 6.022], [-2.007, 1.422, 6.022], [-4.01, 4.154, 7.996], [0.001, 4.218, 8.016], [-12.034, 4.249, 8.036], [-8.05, 4.294, 8.107], [-10.031, 2.839, 8.013], [-14.045, 2.836, 8.02], [-6.1, 2.811, 8.05], [-1.948, 2.761, 8.073], [-3.993, 0.46, 9.348], [-12.096, 5.688, 10.012], [-0.071, 5.58, 10.018], [-7.935, 5.694, 10.165], [-14.13, 1.378, 10.039], [-10.027, 1.482, 10.106], [-5.952, 1.533, 10.171], [-2.006, 1.466, 10.22], [-3.922, 3.838, 11.517], [-9.923, 3.52, 11.478], [-12.198, 4.252, 12.102], [-0.042, 4.262, 12.162], [-14.138, 2.724, 12.095], [-8.034, 4.539, 12.448], [-14.238, 5.556, 12.964], [-6.642, 1.646, 13.276], [-10.686, 1.031, 13.554], [-1.236, 1.426, 13.574], [-13.999, 1.68, 14.43], [-12.667, 4.31, 15.805], [-7.883, 4.346, 15.978], [-10.245, 1.507, 18.573], [-4.457, 1.485, 17.676], [-15.469, 1.504, 17.63], [-13.099, 4.354, 20.854], [-7.234, 4.309, 20.622], [-1.75, 4.329, 20.626]]}, "structure_relaxed_in_r2scan": {"lattice_angstrom": [[0.0, 5.667, 0.0], [-16.059, 0.0, 0.0], [-1.232, -2.961, 39.261]], "species": ["K", "K", "K", "K", "K", "K", "As", "As", "As", "Al", "Al", "K", "As", "As", "As", "Ga", "As", "Ga", "Ga", "Ga", "Al", "Al", "Al", "Al", "As", "As", "As", "As", "Ga", "As", "Ga", "As", "Ga", "As", "Ga", "As", "Al", "Al", "Al", "Al", "As", "As", "As", "As", "Ga", "As", "Ga", "As", "Ga", "As", "Ga", "As", "Al", "Al", "Al", "Al", "As", "As", "As", "As", "Ga", "As", "Ga", "As", "Ga", "As", "Ga", "As", "Al", "Al", "Al", "Al", "As", "As", "As", "As", "Ga", "As", "Ga", "As", "Ga", "As", "Ga", "As", "As", "As", "As", "As", "Al", "Al", "Al", "Al", "Ga", "Ga", "Ga", "Ga", "As", "As", "As", "As", "K", "Al", "As", "As", "Al", "As", "Ga", "K", "K", "K", "As", "K", "K", "K", "K", "K", "K", "K", "K"], "cartesian_positions_angstrom": [[-3.352, 4.428, -16.279], [-8.54, 4.369, -15.842], [-14.148, 4.588, -15.003], [-10.808, 1.155, -13.56], [-1.055, 1.506, -13.442], [-6.531, 1.64, -13.343], [-8.077, 4.552, -12.385], [-0.096, 4.357, -12.248], [-12.113, 4.297, -12.182], [-14.194, 3.233, -11.575], [-9.958, 3.515, -11.42], [-3.62, 3.868, -11.628], [-2.022, 1.454, -10.158], [-5.967, 1.556, -10.162], [-9.976, 1.48, -10.058], [-7.916, 5.682, -10.168], [-14.12, 1.391, -10.012], [-0.081, 5.572, -10.116], [-12.048, 5.732, -10.087], [-4.024, 0.442, -9.358], [-1.941, 2.773, -8.076], [-6.096, 2.811, -8.06], [-14.042, 2.837, -8.02], [-10.039, 2.856, -8.016], [-8.044, 4.296, -8.081], [-12.042, 4.284, -8.059], [-16.047, 4.246, -8.036], [-4.014, 4.144, -7.979], [-12.044, 0.0, -6.022], [-14.051, 1.422, -6.022], [-8.029, 0.0, -6.022], [-10.037, 1.422, -6.022], [-4.015, 0.0, -6.022], [-6.022, 1.422, -6.022], [0.0, 0.0, -6.022], [-2.007, 1.422, -6.022], [-14.051, 2.833, -4.015], [-10.037, 2.833, -4.015], [-6.022, 2.833, -4.015], [-2.007, 2.833, -4.015], [-12.044, 4.245, -4.015], [-8.029, 4.245, -4.015], [-4.015, 4.245, -4.015], [0.0, 4.245, -4.015], [-12.044, 0.0, -2.007], [-14.051, 1.422, -2.007], [-8.029, 0.0, -2.007], [-10.037, 1.422, -2.007], [-4.015, 0.0, -2.007], [-6.022, 1.422, -2.007], [0.0, 0.0, -2.007], [-2.007, 1.422, -2.007], [-14.051, 2.833, 0.0], [-10.037, 2.833, 0.0], [-6.022, 2.833, 0.0], [-2.007, 2.833, 0.0], [-12.044, 4.245, 0.0], [-8.029, 4.245, 0.0], [-4.015, 4.245, 0.0], [0.0, 4.245, 0.0], [-12.044, 0.0, 2.007], [-14.051, 1.422, 2.007], [-8.029, 0.0, 2.007], [-10.037, 1.422, 2.007], [-4.015, 0.0, 2.007], [-6.022, 1.422, 2.007], [0.0, 0.0, 2.007], [-2.007, 1.422, 2.007], [-14.051, 2.833, 4.015], [-10.037, 2.833, 4.015], [-6.022, 2.833, 4.015], [-2.007, 2.833, 4.015], [-12.044, 4.245, 4.015], [-8.029, 4.245, 4.015], [-4.015, 4.245, 4.015], [0.0, 4.245, 4.015], [-12.044, 0.0, 6.022], [-14.051, 1.422, 6.022], [-8.029, 0.0, 6.022], [-10.037, 1.422, 6.022], [-4.015, 0.0, 6.022], [-6.022, 1.422, 6.022], [0.0, 0.0, 6.022], [-2.007, 1.422, 6.022], [-4.01, 4.159, 7.986], [0.007, 4.241, 8.013], [-12.037, 4.251, 8.037], [-8.05, 4.275, 8.074], [-10.038, 2.822, 8.046], [-14.046, 2.832, 8.047], [-6.091, 2.812, 8.058], [-1.95, 2.79, 8.068], [-3.975, 0.473, 9.349], [-12.043, 5.66, 10.069], [-0.061, 5.628, 10.03], [-7.928, 5.658, 10.168], [-14.098, 1.384, 10.04], [-9.99, 1.445, 10.088], [-5.958, 1.525, 10.133], [-1.992, 1.516, 10.177], [-4.024, 3.857, 11.625], [-9.94, 3.651, 11.234], [-12.199, 4.272, 12.16], [-0.145, 4.27, 12.097], [-14.194, 2.805, 12.057], [-8.033, 4.497, 12.38], [-14.338, 5.487, 13.085], [-6.66, 1.608, 13.242], [-10.746, 1.188, 13.435], [-1.34, 1.464, 13.551], [-14.145, 1.793, 14.344], [-12.614, 4.347, 15.796], [-7.801, 4.412, 15.82], [-10.24, 1.55, 18.63], [-4.357, 1.519, 17.588], [-15.424, 1.549, 17.51], [-13.113, 4.37, 20.961], [-7.127, 4.313, 20.606], [-1.712, 4.362, 20.632]]}}], "notes_on_the_results": {"notes": ["in cell 2 the two interfaces together are rich in the semiconductor's anions, as the search could choose among a face's endings and add atoms; a real contact with fewer to draw on could have another barrier", "in all of its cells the two crystals have mixed, so the interface isn't abrupt: the barrier there is that of the mixed layer found, and not of the contact's own crystal and face, and the interface energy includes the heat of that reaction, as far as this thin cell and short search let it go", "the search could add or remove atoms at the chemical potentials given, as if from a reservoir, and the interface energy includes what that gained; had the two crystals been their only source, with pure elements left over or the alloy's proportions shifted, the same cells would give 0.14 J/m², or less if those elements reacted in turn", "in cell 1 the thin contact has sheared, changed its structure or lost its order, as most atoms in its middle have left its crystal's sites, and the interface energy includes what that gained"]}, "run_times": ["structure search with the learned potential PET-MAD, 3 runs (67 to 127 atoms): 251 to 384 s each on 16 vCPUs (Intel Xeon).", "r²SCAN relaxation in our DFT code, 3 runs (67 to 127 atoms): 84 to 391 s each on 16 vCPUs (Intel Xeon).", "r²SCAN single point in our DFT code (127 atoms): 484 s on 16 vCPUs (AMD EPYC).", "r²SCAN single point in our DFT code, 2 runs (67 to 119 atoms): 81 to 196 s each on 16 vCPUs (AMD EPYC)."]}